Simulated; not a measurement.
{"formula": "SrMoO3", "space_group": "P4/mmm", "property": "core-level shift in X-ray photoemission", "of": {"line": "O 1s", "reference": "IrO₂, in space group 136"}, "method": {"name": "r²SCAN without a U or spin–orbit coupling, with a core electron lifted to the Fermi level on one atom in a supercell of 40 atoms, and the valence electrons relaxed (ΔSCF). Our own script subtracts the reference crystal's result", "program": "VASP 6.6.1", "known_error": "Our only tests on magnets were ten lines of Fe, Co, Ni, NiO, Co₃Sn₂S₂, CuBi₂O₄ and VN (to which r²SCAN gives moments), of which divalent Cu's lay 1.5 eV below the measured one, and the others from 0.7 below to 0.4 above, while in ionic oxides without moments most lines were about 1 eV too high."}, "notes": ["The spins were started in the crystal's antiferromagnetic order, but without its U. The reference, IrO₂, is calculated with no moments allowed, so any shift includes what the moments themselves do.", "The sites of O are numbered as the structure lists them, and a value without a site is the mean over its atoms.", "A positive shift is a higher binding energy than the reference's. The initial-state part is from the level's depth in the ground state, and the screening part is positive where the hole is screened less well than in the reference. Satellites, vibrations and surfaces are left out.", "The level's depth is from the crystal's own cell, and the screening part from two runs of the supercell with the same settings, with the hole and without. There the hole's atom is a species of its own, and the others may have softer PAW files.", "The reference was calculated at its measured structure.", "The remaining notes are on the crystal's structure and ground state.", "r²SCAN+U can choose the wrong magnetic order, or give one to a crystal that really has none.", "With a U, an order of the d orbitals can distort a crystal far more than it really does."], "caution": "Some of these results are doubtful; see the notes after them.", "values": {"binding_energy_from_the_fermi_level_eV": 530.28, "binding_energy_shift_eV": 0.28, "initial_state_part_eV": -0.21, "screening_part_eV": 0.49, "binding_energy_from_the_fermi_level_by_site_eV": {"O1": 530.59, "O2": 530.12}, "binding_energy_shift_by_site_eV": {"O1": 0.59, "O2": 0.12}, "initial_state_part_by_site_eV": {"O1": 0.1, "O2": -0.37}, "screening_part_by_site_eV": {"O1": 0.49, "O2": 0.49}, "counted_from": "the Fermi level", "reference_counted_from": "the Fermi level"}, "structure": {"cell": {"a": 4.065, "c": 3.902}, "sites": [["Sr", "1a", 0, 0, 0], ["Mo", "1d", 0.5, 0.5, 0.5], ["O", "1c", 0.5, 0.5, 0], ["O", "2e", 0, 0.5, 0.5]], "relaxed_in": "r²SCAN+U (U = 2.7 eV on Mo)", "starting_structure": "a calculated one from the Materials Project"}, "ground_state": {"method": "r²SCAN+U", "program": "our DFT code", "energy_above_hull_meV_per_atom": 30, "magnetic_order": "antiferromagnetic"}, "notes_on_the_results": {"notes": ["A magnetic oxide or halide that has no gap here may be a false metal, whose orbitals can rearrange throughout the supercell once the hole lowers the symmetry, and so make the hole too cheap. A cell of 20 atoms gives the same cost within 0.2 eV, which shows no sign of such a rearrangement. It doesn't tell whether the real crystal has a gap.", "The remaining notes are on the crystal's structure and ground state.", "The crystal's relaxation began in space group Pm-3m with 5 atoms in the primitive cell, and didn't keep that symmetry.", "The crystal lies 30 meV per atom above another structure of this formula, one from the Materials Project in space group P-1.", "The crystal comes out as a metal with its U, which suits insulators: a U favours moments, and an order of charges or orbitals that would open a gap can be missed."]}, "run_times": {"this_property": ["VASP, r²SCAN ground state with its core levels, 2 runs: 61 s (6 atoms, 1,408 k-points) and 3.3 min (10 atoms, 648 k-points, spin-polarised) on 16 vCPUs (AMD EPYC).", "VASP, r²SCAN ΔSCF core-level binding energy from a ground state and a core-hole run, 5 runs: from 4.2 min (20 atoms, 5×5×5 k-mesh, spin-polarised) to 18 min (40 atoms, 75 k-points, spin-polarised) on 16 vCPUs, summing to 52 min.", "Together these used 15 vCPU-hours.", "Its runs, timed or not, include those on its reference."]}}